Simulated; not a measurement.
{"material": "amorphous SiO₂/largely crystalline HfO₂ with an oxide layer of 75% W and 25% Ge", "family": "dipole layers between amorphous silica and largely crystalline hafnia", "design": {"dopant": "W", "codopant": "Ge", "share": 25}, "added_cations_1e14_per_cm2": {"Ge": 1.81, "W": 5.44}, "method": "Learned potentials made this structure. NEP89 quenched the two films, and PET-MAD relaxed them, and then, with every mass set to 25 u, melted the middle of the stack at 5000 K, held it at 3200 K for 4.5 ps, cooled it to 1400 K in 9 ps and then to 100 K, and relaxed it. r²SCAN at 500 eV (PAW, Γ point, dipole correction) then relaxed it for up to 12 steps, towards 0.12 eV/Å. Atoms tagged 0 stayed where the potentials put them, and those tagged 2 moved as one body. The undoped stacks' and crystalline oxides' values were calculated beforehand in the DFT code, with the same PAW files. A threshold shift is the vacuum step of a blank, which is the same stack with a layer of HfO₂, less this stack's.", "check_against_measurements": "This method missed its check: for six elements, differences between mean shifts were 0.32 V off, where 0.25 was allowed and predicting no change gives 0.44. That supports a large change's direction, and not its size. The other quantities are unchecked. No measured shift was compared for Ge. No measured shift was compared for W.", "limits": "There is no silicon channel, gate metal or fixed charge, and the layer was put at the interface by hand. The potentials have no explicit long-range electrostatics. PET-MAD's energies favour large dipoles more than r²SCAN's do, so it probably exaggerates differences between layers. The slab's free faces can set its gap. The melt's height is fixed by an assumed volume for each oxide, which the added thickness mostly repeats.", "note": "This is one small glass. Its step scatters from glass to glass by 0.6 to 1.2 V, depending on the layer, so only the mean of many is a prediction. A state's shares are as the DFT code divides it among the atoms, and another division would give other shares.", "zero_of_the_shifts": "The blank only adds HfO₂ to HfO₂, which should shift nothing, yet its vacuum step lies 0.26 ± 0.05 V from that of the stack with no layer, for an unknown cause. So the zero of these shifts is unsure by about that much, and those from the blank were mostly more negative than the measured ones.", "threshold_shift_of_all_cells_V": {"mean": -0.291, "standard_error": 0.09, "cells": 120, "mean_from_the_stack_with_no_layer": -0.028}, "r2SCAN": {"vacuum_step_hafnia_less_silica_eV": -1.403, "slab_gap_eV": 2.427, "highest_filled_state_shares": {"Si": 0.0, "O": 0.94, "Hf": 0.06, "W": 0.0, "Ge": 0.0}, "lowest_empty_state_shares": {"Si": 0.01, "O": 0.38, "Hf": 0.02, "W": 0.55, "Ge": 0.03}, "threshold_shift_V": -0.514, "largest_force_left_eV_per_angstrom": 0.109, "dopants": {"Ge": {"effective_coordination_number": 4.28, "oxygen_bond_angstrom": 1.789, "share_of_its_oxygens_on_Si": 0.25, "share_of_its_oxygens_on_Hf": 0.62}, "W": {"effective_coordination_number": 4.18, "oxygen_bond_angstrom": 1.815, "share_of_its_oxygens_on_Si": 0.41, "share_of_its_oxygens_on_Hf": 0.33}}, "Si_O_Si_bridges": 38, "oxygens_on_one_Si": 20, "O_O_bonds": 0}, "structure_from_the_learned_potentials": {"cell_angstrom": [10.5, 10.5, 30.0], "elements": "Si Si O O Si O Si O O O O O Si O O O Si O O O O Si O O Si O O O O O Si O O O O O O Si O O Si O O O Si O O O O O O Si O Si O O O Si O Si Si O Si Si Si Si Si O Si O Si O O O O Hf O Hf O O Hf O O Hf Hf Hf O Hf Hf O Hf O O O O O O O O Hf Hf O O O Hf Hf O Hf O O O O O Hf O O Hf Hf O O O Hf O O O O O Hf O O O Hf Hf O O O O Hf Hf Hf O O O O O O O O O O O O W Ge O O O W O O W W Ge O O O O O O O W O O W", "tags": "111011001010100101001111001110011000111011100111001000000111101000000110222122221111121121111222212122212212221121122211112111211122212211212121111111111111111111111111111111", "positions_angstrom": [[8.896, 7.196, 11.539], [2.166, 4.553, 11.742], [9.383, 7.587, 10.015], [8.092, 8.083, 7.645], [9.244, 2.544, 9.245], [8.211, 8.428, 12.377], [3.524, 4.917, 7.67], [3.116, 3.634, 6.726], [5.197, 1.487, 9.323], [4.098, 6.416, 5.179], [1.788, 10.203, 14.1], [0.769, 2.7, 5.75], [10.062, 10.199, 17.865], [2.774, 8.664, 6.149], [2.64, 6.227, 7.312], [10.425, 1.696, 9.978], [5.498, 5.743, 5.811], [3.666, 3.919, 11.807], [1.29, 6.825, 5.223], [4.812, 10.078, 5.743], [0.359, 1.804, 13.452], [1.119, 8.855, 13.578], [1.363, 3.625, 10.7], [10.074, 6.559, 12.498], [6.309, 0.128, 5.937], [5.06, 5.32, 7.318], [9.414, 9.128, 18.856], [5.402, 5.722, 12.356], [3.56, 4.62, 9.244], [6.863, 2.955, 7.38], [2.055, 2.389, 6.706], [7.911, 1.636, 9.302], [1.13, 9.716, 17.577], [10.346, 6.828, 7.564], [1.585, 2.335, 8.264], [8.13, 5.674, 8.658], [3.276, 5.496, 14.959], [4.447, 1.972, 14.87], [5.465, 6.54, 15.353], [6.619, 6.899, 5.755], [10.416, 5.357, 13.54], [2.696, 1.272, 10.251], [7.861, 5.987, 11.303], [3.594, 10.123, 8.178], [2.75, 7.057, 5.918], [8.886, 3.821, 10.18], [1.632, 8.608, 12.054], [6.47, 2.392, 17.107], [6.418, 1.572, 5.178], [9.166, 7.465, 5.323], [6.562, 4.912, 19.211], [3.431, 10.082, 6.572], [10.021, 4.987, 5.812], [7.791, 7.989, 6.038], [2.642, 0.963, 6.208], [6.151, 4.342, 5.204], [6.517, 0.387, 7.522], [1.602, 1.281, 14.402], [4.008, 9.672, 10.637], [3.932, 0.446, 9.553], [1.462, 2.239, 9.846], [9.66, 3.036, 7.733], [7.759, 4.957, 10.062], [9.029, 7.041, 8.484], [10.364, 6.546, 5.953], [6.956, 3.012, 5.747], [6.589, 1.735, 8.408], [8.534, 3.008, 5.351], [9.867, 3.431, 6.158], [1.335, 4.705, 13.124], [8.52, 9.198, 13.793], [7.341, 9.453, 5.484], [6.046, 7.395, 24.816], [8.438, 9.144, 22.809], [3.238, 0.394, 24.764], [1.422, 9.542, 21.15], [5.717, 2.145, 23.005], [9.855, 0.391, 23.294], [6.045, 0.395, 24.816], [3.189, 9.145, 22.807], [8.516, 8.936, 20.6], [2.619, 6.095, 11.36], [6.545, 8.916, 20.317], [1.965, 1.146, 17.765], [7.383, 0.699, 15.769], [7.19, 9.144, 24.394], [9.843, 5.88, 18.322], [3.197, 5.764, 20.582], [4.604, 7.394, 23.29], [10.195, 7.696, 21.214], [3.573, 2.033, 20.645], [7.843, 4.867, 16.582], [4.661, 7.091, 21.179], [5.717, 5.644, 23.004], [3.188, 2.146, 22.807], [0.796, 0.391, 24.82], [3.188, 5.648, 22.807], [1.274, 1.519, 15.949], [8.486, 3.895, 24.768], [9.803, 5.753, 20.408], [1.942, 5.642, 24.394], [6.045, 3.896, 24.818], [0.466, 9.143, 23.006], [1.809, 7.637, 14.448], [7.191, 5.644, 24.395], [1.941, 2.142, 24.394], [8.015, 6.92, 20.31], [7.19, 2.143, 24.395], [0.796, 3.892, 24.822], [3.237, 3.894, 24.762], [4.045, 3.969, 21.085], [1.27, 5.581, 20.293], [8.438, 2.145, 22.81], [6.035, 7.006, 19.568], [9.643, 3.797, 21.07], [3.238, 7.395, 24.766], [9.854, 7.392, 23.295], [4.605, 3.895, 23.29], [8.683, 3.147, 18.681], [4.952, 4.412, 17.247], [10.477, 1.142, 18.682], [9.21, 1.871, 20.241], [0.466, 5.642, 23.008], [9.996, 0.096, 21.183], [6.452, 10.212, 17.299], [7.667, 0.691, 19.962], [0.465, 2.143, 23.009], [6.143, 8.307, 16.572], [7.015, 7.183, 17.755], [8.468, 0.323, 13.869], [0.798, 7.392, 24.819], [1.942, 9.141, 24.393], [9.854, 3.892, 23.295], [3.825, 1.918, 16.436], [8.487, 7.395, 24.769], [8.487, 0.393, 24.767], [4.679, 0.428, 21.109], [5.701, 10.438, 19.303], [4.605, 0.396, 23.291], [3.008, 8.361, 18.184], [5.716, 9.145, 23.004], [1.976, 0.805, 20.56], [8.438, 5.646, 22.809], [3.866, 6.433, 18.82], [2.223, 8.27, 19.979], [3.969, 8.477, 16.059], [5.583, 0.866, 14.75], [3.067, 1.896, 14.008], [5.251, 2.055, 19.276], [1.209, 4.229, 17.064], [8.139, 2.486, 15.06], [9.13, 0.12, 16.643], [4.68, 5.249, 10.877], [4.571, 2.736, 17.804], [5.023, 8.555, 18.463], [4.544, 7.05, 10.258], [9.357, 4.153, 13.398], [3.6, 7.323, 14.684], [10.08, 8.809, 14.03], [6.195, 4.478, 10.064], [9.017, 2.319, 13.504], [0.458, 5.745, 16.911], [4.863, 4.879, 15.537], [2.098, 8.119, 9.447], [4.127, 7.921, 13.157], [7.444, 8.931, 15.022], [5.15, 3.446, 14.624], [7.997, 2.207, 12.159], [3.503, 10.455, 18.357], [1.711, 6.985, 17.14], [7.272, 3.914, 17.884], [2.938, 2.724, 18.717], [10.382, 5.841, 15.117], [3.032, 8.065, 10.831]]}, "structure_after_r2SCAN": {"cell_angstrom": [10.5, 10.5, 30.0], "elements": "Si Si O O Si O Si O O O O O Si O O O Si O O O O Si O O Si O O O O O Si O O O O O O Si O O Si O O O Si O O O O O O Si O Si O O O Si O Si Si O Si Si Si Si Si O Si O Si O O O O Hf O Hf O O Hf O O Hf Hf Hf O Hf Hf O Hf O O O O O O O O Hf Hf O O O Hf Hf O Hf O O O O O Hf O O Hf Hf O O O Hf O O O O O Hf O O O Hf Hf O O O O Hf Hf Hf O O O O O O O O O O O O W Ge O O O W O O W W Ge O O O O O O O W O O W", "tags": "111011001010100101001111001110011000111011100111001000000111101000000110222122221111121121111222212122212212221121122211112111211122212211212121111111111111111111111111111111", "positions_angstrom": [[9.045, 7.108, 11.482], [2.304, 4.483, 11.675], [9.478, 7.551, 9.975], [8.092, 8.083, 7.645], [9.277, 2.508, 9.233], [8.44, 8.367, 12.305], [3.524, 4.917, 7.67], [3.116, 3.634, 6.726], [5.203, 1.49, 9.322], [4.098, 6.416, 5.179], [2.084, 10.089, 13.919], [0.769, 2.7, 5.75], [10.471, 10.073, 17.62], [2.774, 8.664, 6.149], [2.64, 6.227, 7.312], [10.448, 1.639, 9.964], [5.498, 5.743, 5.811], [3.779, 3.798, 11.714], [1.29, 6.825, 5.223], [4.812, 10.078, 5.743], [0.716, 1.733, 13.234], [1.407, 8.726, 13.476], [1.423, 3.573, 10.683], [10.253, 6.449, 12.373], [6.309, 0.128, 5.937], [5.06, 5.32, 7.318], [9.838, 8.987, 18.605], [5.522, 5.549, 12.334], [3.614, 4.573, 9.229], [6.863, 2.955, 7.38], [2.055, 2.389, 6.706], [7.92, 1.638, 9.292], [1.532, 9.588, 17.309], [10.346, 6.828, 7.564], [1.585, 2.335, 8.264], [8.13, 5.674, 8.658], [3.634, 5.363, 14.71], [4.823, 1.832, 14.617], [5.81, 6.428, 15.15], [6.619, 6.899, 5.755], [10.609, 5.276, 13.434], [2.702, 1.191, 10.248], [7.952, 5.942, 11.289], [3.594, 10.123, 8.178], [2.75, 7.057, 5.918], [8.998, 3.809, 10.16], [1.827, 8.473, 11.932], [6.845, 2.273, 16.866], [6.418, 1.572, 5.178], [9.166, 7.465, 5.323], [6.956, 4.77, 18.966], [3.431, 10.082, 6.572], [10.021, 4.987, 5.812], [7.791, 7.989, 6.038], [2.642, 0.963, 6.208], [6.151, 4.342, 5.204], [6.517, 0.387, 7.522], [1.955, 1.18, 14.174], [4.15, 9.623, 10.585], [3.968, 0.421, 9.548], [1.485, 2.18, 9.838], [9.66, 3.036, 7.733], [7.846, 4.911, 10.05], [9.029, 7.041, 8.484], [10.364, 6.546, 5.953], [6.956, 3.012, 5.747], [6.589, 1.735, 8.408], [8.534, 3.008, 5.351], [9.867, 3.431, 6.158], [1.554, 4.658, 13.09], [8.853, 9.114, 13.684], [7.341, 9.453, 5.484], [6.489, 7.258, 24.56], [8.881, 9.007, 22.553], [3.682, 0.257, 24.508], [1.867, 9.39, 20.912], [6.16, 2.008, 22.749], [10.298, 0.254, 23.038], [6.488, 0.258, 24.56], [3.632, 9.008, 22.551], [8.959, 8.798, 20.358], [2.802, 6.011, 11.304], [6.996, 8.779, 20.073], [2.384, 1.009, 17.513], [7.738, 0.597, 15.602], [7.633, 9.007, 24.138], [10.208, 5.701, 18.133], [3.623, 5.63, 20.317], [5.047, 7.258, 23.034], [10.644, 7.566, 20.965], [3.991, 1.9, 20.392], [8.246, 4.744, 16.352], [5.103, 6.945, 20.926], [6.16, 5.507, 22.748], [3.631, 2.009, 22.551], [1.24, 0.254, 24.564], [3.631, 5.511, 22.551], [1.65, 1.429, 15.722], [8.93, 3.758, 24.512], [10.235, 5.607, 20.201], [2.385, 5.505, 24.138], [6.489, 3.759, 24.562], [0.91, 9.006, 22.75], [2.147, 7.526, 14.328], [7.634, 5.507, 24.139], [2.384, 2.005, 24.138], [8.452, 6.784, 20.088], [7.634, 2.006, 24.139], [1.239, 3.756, 24.566], [3.68, 3.757, 24.506], [4.467, 3.834, 20.824], [1.694, 5.434, 20.036], [8.881, 2.009, 22.554], [6.482, 6.867, 19.34], [10.089, 3.647, 20.823], [3.681, 7.258, 24.51], [10.297, 7.255, 23.039], [5.048, 3.758, 23.034], [9.078, 2.992, 18.427], [5.318, 4.277, 16.984], [10.898, 1.004, 18.443], [9.634, 1.733, 20.001], [0.909, 5.505, 22.752], [10.429, -0.046, 20.928], [6.82, 10.102, 17.106], [8.087, 0.574, 19.721], [0.908, 2.006, 22.753], [6.502, 8.181, 16.387], [7.435, 7.064, 17.523], [8.871, 0.227, 13.711], [1.241, 7.255, 24.563], [2.386, 9.004, 24.137], [10.297, 3.755, 23.039], [4.223, 1.767, 16.189], [8.93, 7.258, 24.513], [8.93, 0.256, 24.511], [5.105, 0.302, 20.872], [6.129, 10.302, 19.091], [5.048, 0.259, 23.035], [3.416, 8.217, 17.953], [6.159, 9.008, 22.748], [2.408, 0.648, 20.309], [8.881, 5.509, 22.553], [4.285, 6.288, 18.561], [2.678, 8.107, 19.765], [4.327, 8.359, 15.838], [5.982, 0.748, 14.504], [3.44, 1.731, 13.764], [5.649, 1.908, 19.021], [1.571, 4.108, 16.771], [8.542, 2.372, 14.932], [9.504, 0.012, 16.433], [4.805, 5.13, 10.832], [4.969, 2.602, 17.548], [5.431, 8.411, 18.259], [4.747, 6.944, 10.217], [9.593, 4.052, 13.24], [3.946, 7.198, 14.474], [10.382, 8.647, 13.947], [6.315, 4.348, 10.037], [9.35, 2.205, 13.343], [0.811, 5.626, 16.716], [5.22, 4.753, 15.277], [2.322, 8.029, 9.341], [4.404, 7.884, 12.957], [7.776, 8.864, 14.887], [5.509, 3.315, 14.372], [8.263, 2.08, 12.051], [3.904, 10.301, 18.111], [2.085, 6.844, 16.953], [7.676, 3.783, 17.644], [3.341, 2.592, 18.467], [10.588, 5.794, 14.991], [3.24, 7.983, 10.739]]}, "run_times": ["melt and quench of 2 cells with the learned potential PET-MAD, 64 runs (174 atoms): 2,269 to 6,109 s each on 4 vCPUs (AMD EPYC, Intel Xeon).", "r²SCAN relaxation, 127 runs (174 atoms): 127 to 1,361 s each on 16 vCPUs (AMD EPYC, Intel Xeon).", "HSE06 single point, 4 runs (174 atoms): 421 to 807 s each on 16 vCPUs (AMD EPYC, Intel Xeon)."]}